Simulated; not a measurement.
{"material": "amorphous La₀.₇Si₀.₃O₁.₄₁N₀.₁₆ on GaN", "family": "amorphous insulators on GaN and silicon carbide", "design": {"channel": "GaN", "host": "La", "guest": "Si", "share": 0.3, "nitrogen": 0.1}, "what": "one periodic stack of amorphous La₀.₇Si₀.₃O₁.₄₁N₀.₁₆ and GaN(0001), with two interfaces", "formula": "Ga120La28H18N128O63Si12", "method": "Quenched from the melt with the learned potential PET-MAD, and partly relaxed in r²SCAN with the channel's inner planes held. The barriers use this stack's line-up, HSE06 edges for the channel, and dielectric-dependent PBE0 edges for the vibrating glass. The channel is two mirrored halves, whose backs are capped with hydrogen and face each other across a gap.", "check_against_measurements": {"summary": "Barriers for holes were compared with 18 photoemission values from three groups, mostly of simple oxides on GaN. A change of insulator within one group's values was 0.63 eV off, against 1.03 eV for predicting no change, but among the metal oxides alone it was hardly better than predicting no change. Barriers for electrons failed the same check (1.6 eV off, no better than no change), and oxynitrides, the interface's own dipole and the other properties are unchecked.", "properties": {"barrier for holes": {"bar": "missed, with an error in a change of 0.63 eV, where 0.5 was allowed and predicting no change gives 1.03", "least_change_taken_as_resolved": "0.65 eV"}}, "failed": {"barrier for electrons": "an error in a change of 1.63 eV, against a bar of 0.50 and 1.60 for predicting no change"}}, "known_limit": "Against 12 measured cases on GaN and SiC, ten of this method's conduction edges were within about 0.8 eV, as often high as low. MgO's was about 3 eV too low, and that of an oxide of Al and Ti 1.5 eV too high. So a change in the barrier for electrons between insulators was no better than predicting none.", "caveats": ["By our own rule, a cell is partly crystallised if its cations' strongest Bragg peak is over half a perfect crystal's. Glassy ones have 0.15 to 0.4 of it, and some lie between.", "The hybrid's gaps of these glasses can miss those of real films by about 2 eV either way. Silica's is 9.9 eV against a measured 8.9 (Afanas'ev and Stesmans, 2000), and MgO's barriers on GaN are 2.3 eV for holes and 0.1 for electrons, against a measured 1.2 and 2.8 (Supardan and colleagues, 2019)."], "against_photoemission": "This very pair wasn't compared. In the check's La₂O₃ on GaN, the barrier for holes is 0.97 eV below one group's measured value. Nitrogen moves the valence edge, and this design may miss by another amount.", "quench_ps": 13.8, "partly_crystallised": false, "strongest_bragg_peak_of_the_cations": 0.216, "barriers_ev": {"electrons": 1.513, "holes": 0.669}, "r2scan_gap_at_one_k_point_ev": 1.675, "largest_force_left_ev_angstrom": 0.24, "structure_from_learned_potential": {"lattice_angstrom": [[9.567, 5.524, 0.0], [-9.567, 5.524, 0.0], [0.0, 0.0, 46.954]], "sites_fractional": [["Ga", 0.9953, 0.4972, 0.5942], ["Ga", 0.1689, 0.8244, 0.5986], ["Ga", 0.996, 0.9928, 0.5969], ["Ga", 0.1633, 0.3358, 0.5985], ["Ga", 0.3448, 0.669, 0.598], ["Ga", 0.3283, 0.1646, 0.6007], ["Ga", 0.499, 0.4993, 0.59], ["Ga", 0.6676, 0.8349, 0.5946], ["Ga", 0.5022, 0.995, 0.6022], ["Ga", 0.6675, 0.3324, 0.5975], ["Ga", 0.834, 0.6651, 0.5954], ["Ga", 0.8342, 0.1666, 0.6003], ["N", 0.1712, 0.6607, 0.5837], ["N", 0.3353, 0.9999, 0.5866], ["N", 0.1629, 0.1653, 0.5858], ["N", 0.3319, 0.4969, 0.5829], ["N", 0.5031, 0.8363, 0.5828], ["N", 0.4975, 0.3297, 0.5852], ["N", 0.6665, 0.6663, 0.5825], ["N", 0.8346, 0.9999, 0.5834], ["N", 0.6638, 0.1643, 0.5854], ["N", 0.8286, 0.4979, 0.582], ["N", 0.0039, 0.8306, 0.5837], ["N", 0.9977, 0.3316, 0.5832], ["Ga", 0.1677, 0.6664, 0.5422], ["Ga", 0.3346, 0.0, 0.5439], ["Ga", 0.1665, 0.1667, 0.5431], ["Ga", 0.3309, 0.4998, 0.5413], ["Ga", 0.4999, 0.8346, 0.5419], ["Ga", 0.4995, 0.3304, 0.5419], ["Ga", 0.668, 0.6681, 0.5406], ["Ga", 0.8342, 0.0014, 0.5421], ["Ga", 0.6661, 0.165, 0.5435], ["Ga", 0.8324, 0.4993, 0.5411], ["Ga", 0.0017, 0.8337, 0.5421], ["Ga", 0.9992, 0.3321, 0.5422], ["N", 0.0, 0.5, 0.5286], ["N", 0.1667, 0.8333, 0.5286], ["N", 0.0, 0.0, 0.5286], ["N", 0.1667, 0.3333, 0.5286], ["N", 0.3333, 0.6667, 0.5286], ["N", 0.3333, 0.1667, 0.5286], ["N", 0.5, 0.5, 0.5286], ["N", 0.6667, 0.8333, 0.5286], ["N", 0.5, 0.0, 0.5286], ["N", 0.6667, 0.3333, 0.5286], ["N", 0.8333, 0.6667, 0.5286], ["N", 0.8333, 0.1667, 0.5286], ["Ga", 0.0, 0.5, 0.4869], ["Ga", 0.1667, 0.8333, 0.4869], ["Ga", 0.0, 0.0, 0.4869], ["Ga", 0.1667, 0.3333, 0.4869], ["Ga", 0.3333, 0.6667, 0.4869], ["Ga", 0.3333, 0.1667, 0.4869], ["Ga", 0.5, 0.5, 0.4869], ["Ga", 0.6667, 0.8333, 0.4869], ["Ga", 0.5, 0.0, 0.4869], ["Ga", 0.6667, 0.3333, 0.4869], ["Ga", 0.8333, 0.6667, 0.4869], ["Ga", 0.8333, 0.1667, 0.4869], ["N", 0.1667, 0.6667, 0.4733], ["N", 0.3333, 1.0, 0.4733], ["N", 0.1667, 0.1667, 0.4733], ["N", 0.3333, 0.5, 0.4733], ["N", 0.5, 0.8333, 0.4733], ["N", 0.5, 0.3333, 0.4733], ["N", 0.6667, 0.6667, 0.4733], ["N", 0.8333, 1.0, 0.4733], ["N", 0.6667, 0.1667, 0.4733], ["N", 0.8333, 0.5, 0.4733], ["N", 0.0, 0.8333, 0.4733], ["N", 1.0, 0.3333, 0.4733], ["Ga", 0.1667, 0.6667, 0.4316], ["Ga", 0.3333, 1.0, 0.4316], ["Ga", 0.1667, 0.1667, 0.4316], ["Ga", 0.3333, 0.5, 0.4316], ["Ga", 0.5, 0.8333, 0.4316], ["Ga", 0.5, 0.3333, 0.4316], ["Ga", 0.6667, 0.6667, 0.4316], ["Ga", 0.8333, 1.0, 0.4316], ["Ga", 0.6667, 0.1667, 0.4316], ["Ga", 0.8333, 0.5, 0.4316], ["Ga", 0.0, 0.8333, 0.4316], ["Ga", 1.0, 0.3333, 0.4316], ["N", 0.0, 0.5, 0.418], ["N", 0.1667, 0.8333, 0.418], ["N", 0.0, 0.0, 0.418], ["N", 0.1667, 0.3333, 0.418], ["N", 0.3333, 0.6667, 0.418], ["N", 0.3333, 0.1667, 0.418], ["N", 0.5, 0.5, 0.418], ["N", 0.6667, 0.8333, 0.418], ["N", 0.5, 0.0, 0.418], ["N", 0.6667, 0.3333, 0.418], ["N", 0.8333, 0.6667, 0.418], ["N", 0.8333, 0.1667, 0.418], ["Ga", 0.0, 0.5, 0.3763], ["Ga", 0.1667, 0.8333, 0.3763], ["Ga", 0.0, 0.0, 0.3763], ["Ga", 0.1667, 0.3333, 0.3763], ["Ga", 0.3333, 0.6667, 0.3763], ["Ga", 0.3333, 0.1667, 0.3763], ["Ga", 0.5, 0.5, 0.3763], ["Ga", 0.6667, 0.8333, 0.3763], ["Ga", 0.5, 0.0, 0.3763], ["Ga", 0.6667, 0.3333, 0.3763], ["Ga", 0.8333, 0.6667, 0.3763], ["Ga", 0.8333, 0.1667, 0.3763], ["N", 0.1667, 0.6667, 0.3627], ["N", 0.3333, 1.0, 0.3627], ["N", 0.1667, 0.1667, 0.3627], ["N", 0.3333, 0.5, 0.3627], ["N", 0.5, 0.8333, 0.3627], ["N", 0.5, 0.3333, 0.3627], ["N", 0.6667, 0.6667, 0.3627], ["N", 0.8333, 1.0, 0.3627], ["N", 0.6667, 0.1667, 0.3627], ["N", 0.8333, 0.5, 0.3627], ["N", 0.0, 0.8333, 0.3627], ["N", 1.0, 0.3333, 0.3627], ["H", 0.3333, 1.0, 0.3409], ["H", 0.1667, 0.1667, 0.3409], ["H", 0.3333, 0.5, 0.3409], ["H", 0.5, 0.8333, 0.3409], ["H", 0.6667, 0.6667, 0.3409], ["H", 0.6667, 0.1667, 0.3409], ["H", 0.8333, 0.5, 0.3409], ["H", 0.0, 0.8333, 0.3409], ["H", 1.0, 0.3333, 0.3409], ["Ga", 0.0022, 0.4967, 0.0021], ["Ga", 0.164, 0.8354, 0.999], ["Ga", 0.0004, 0.002, 0.9971], ["Ga", 0.1667, 0.3334, 0.002], ["Ga", 0.335, 0.6707, 0.0011], ["Ga", 0.3351, 0.1703, 0.9995], ["Ga", 0.4951, 0.4976, 0.0022], ["Ga", 0.6658, 0.8322, 0.0032], ["Ga", 0.4959, 0.0072, 0.9978], ["Ga", 0.6676, 0.3357, 0.9987], ["Ga", 0.8261, 0.6676, 0.9992], ["Ga", 0.8206, 0.1565, 0.9998], ["N", 0.1661, 0.6689, 0.0137], ["N", 0.3284, 0.0009, 0.0134], ["N", 0.1678, 0.1673, 0.013], ["N", 0.3311, 0.5021, 0.0149], ["N", 0.499, 0.8401, 0.0129], ["N", 0.5008, 0.3338, 0.0138], ["N", 0.6619, 0.6636, 0.0157], ["N", 0.8348, 0.9981, 0.0138], ["N", 0.6627, 0.1687, 0.0139], ["N", 0.8352, 0.5017, 0.0122], ["N", 0.9958, 0.8338, 0.0125], ["N", 0.9937, 0.3254, 0.0135], ["Ga", 0.1668, 0.6679, 0.0554], ["Ga", 0.3329, 0.0001, 0.0549], ["Ga", 0.1669, 0.1658, 0.055], ["Ga", 0.3334, 0.5005, 0.0561], ["Ga", 0.4997, 0.8351, 0.0552], ["Ga", 0.5003, 0.3328, 0.0554], ["Ga", 0.6667, 0.6661, 0.0563], ["Ga", 0.8349, 0.0003, 0.0553], ["Ga", 0.6659, 0.1668, 0.055], ["Ga", 0.8329, 0.5001, 0.0548], ["Ga", 0.9995, 0.8338, 0.0544], ["Ga", 0.9986, 0.3316, 0.0555], ["N", 0.0, 0.5, 0.0689], ["N", 0.1667, 0.8333, 0.0689], ["N", 0.0, 0.0, 0.0689], ["N", 0.1667, 0.3333, 0.0689], ["N", 0.3333, 0.6667, 0.0689], ["N", 0.3333, 0.1667, 0.0689], ["N", 0.5, 0.5, 0.0689], ["N", 0.6667, 0.8333, 0.0689], ["N", 0.5, 0.0, 0.0689], ["N", 0.6667, 0.3333, 0.0689], ["N", 0.8333, 0.6667, 0.0689], ["N", 0.8333, 0.1667, 0.0689], ["Ga", 0.0, 0.5, 0.1106], ["Ga", 0.1667, 0.8333, 0.1106], ["Ga", 0.0, 0.0, 0.1106], ["Ga", 0.1667, 0.3333, 0.1106], ["Ga", 0.3333, 0.6667, 0.1106], ["Ga", 0.3333, 0.1667, 0.1106], ["Ga", 0.5, 0.5, 0.1106], ["Ga", 0.6667, 0.8333, 0.1106], ["Ga", 0.5, 0.0, 0.1106], ["Ga", 0.6667, 0.3333, 0.1106], ["Ga", 0.8333, 0.6667, 0.1106], ["Ga", 0.8333, 0.1667, 0.1106], ["N", 0.1667, 0.6667, 0.1243], ["N", 0.3333, 1.0, 0.1243], ["N", 0.1667, 0.1667, 0.1243], ["N", 0.3333, 0.5, 0.1243], ["N", 0.5, 0.8333, 0.1243], ["N", 0.5, 0.3333, 0.1243], ["N", 0.6667, 0.6667, 0.1243], ["N", 0.8333, 1.0, 0.1243], ["N", 0.6667, 0.1667, 0.1243], ["N", 0.8333, 0.5, 0.1243], ["N", 0.0, 0.8333, 0.1243], ["N", 1.0, 0.3333, 0.1243], ["Ga", 0.1667, 0.6667, 0.1659], ["Ga", 0.3333, 1.0, 0.1659], ["Ga", 0.1667, 0.1667, 0.1659], ["Ga", 0.3333, 0.5, 0.1659], ["Ga", 0.5, 0.8333, 0.1659], ["Ga", 0.5, 0.3333, 0.1659], ["Ga", 0.6667, 0.6667, 0.1659], ["Ga", 0.8333, 1.0, 0.1659], ["Ga", 0.6667, 0.1667, 0.1659], ["Ga", 0.8333, 0.5, 0.1659], ["Ga", 0.0, 0.8333, 0.1659], ["Ga", 1.0, 0.3333, 0.1659], ["N", 0.0, 0.5, 0.1796], ["N", 0.1667, 0.8333, 0.1796], ["N", 0.0, 0.0, 0.1796], ["N", 0.1667, 0.3333, 0.1796], ["N", 0.3333, 0.6667, 0.1796], ["N", 0.3333, 0.1667, 0.1796], ["N", 0.5, 0.5, 0.1796], ["N", 0.6667, 0.8333, 0.1796], ["N", 0.5, 0.0, 0.1796], ["N", 0.6667, 0.3333, 0.1796], ["N", 0.8333, 0.6667, 0.1796], ["N", 0.8333, 0.1667, 0.1796], ["Ga", 0.0, 0.5, 0.2213], ["Ga", 0.1667, 0.8333, 0.2213], ["Ga", 0.0, 0.0, 0.2213], ["Ga", 0.1667, 0.3333, 0.2213], ["Ga", 0.3333, 0.6667, 0.2213], ["Ga", 0.3333, 0.1667, 0.2213], ["Ga", 0.5, 0.5, 0.2213], ["Ga", 0.6667, 0.8333, 0.2213], ["Ga", 0.5, 0.0, 0.2213], ["Ga", 0.6667, 0.3333, 0.2213], ["Ga", 0.8333, 0.6667, 0.2213], ["Ga", 0.8333, 0.1667, 0.2213], ["N", 0.1667, 0.6667, 0.2349], ["N", 0.3333, 1.0, 0.2349], ["N", 0.1667, 0.1667, 0.2349], ["N", 0.3333, 0.5, 0.2349], ["N", 0.5, 0.8333, 0.2349], ["N", 0.5, 0.3333, 0.2349], ["N", 0.6667, 0.6667, 0.2349], ["N", 0.8333, 1.0, 0.2349], ["N", 0.6667, 0.1667, 0.2349], ["N", 0.8333, 0.5, 0.2349], ["N", 0.0, 0.8333, 0.2349], ["N", 1.0, 0.3333, 0.2349], ["H", 0.3333, 1.0, 0.2566], ["H", 0.1667, 0.1667, 0.2566], ["H", 0.3333, 0.5, 0.2566], ["H", 0.5, 0.8333, 0.2566], ["H", 0.6667, 0.6667, 0.2566], ["H", 0.6667, 0.1667, 0.2566], ["H", 0.8333, 0.5, 0.2566], ["H", 0.0, 0.8333, 0.2566], ["H", 1.0, 0.3333, 0.2566], ["O", 0.506, 0.8701, 0.8827], ["La", 0.7257, 0.3934, 0.8904], ["O", 0.6907, 0.3694, 0.6376], ["O", 0.0321, 0.5645, 0.8294], ["Si", 0.9597, 0.5943, 0.7076], ["O", 0.1732, 0.2118, 0.902], ["O", 0.7865, 0.9923, 0.9052], ["O", 0.1764, 0.7939, 0.6367], ["O", 0.8513, 0.5054, 0.6811], ["O", 0.8539, 0.2776, 0.896], ["O", 0.8358, 0.6765, 0.8459], ["La", 0.2044, 0.2366, 0.7744], ["O", 0.3851, 0.3234, 0.7372], ["N", 0.6933, 0.2973, 0.8443], ["Si", 0.1744, 0.4776, 0.7229], ["La", 0.0769, 0.4528, 0.87], ["O", 0.3201, 0.2472, 0.8261], ["O", 0.0464, 0.5091, 0.7128], ["O", 0.6873, 0.7637, 0.7322], ["La", 0.3779, 0.4205, 0.9144], ["O", 0.8621, 0.1681, 0.6984], ["O", 0.0735, 0.7534, 0.6988], ["O", 0.1491, 0.0633, 0.6962], ["La", 0.0675, 0.7627, 0.8605], ["O", 0.595, 0.3062, 0.7711], ["O", 0.1687, 0.3687, 0.637], ["La", 0.1789, 0.5726, 0.6579], ["La", 0.5141, 0.8321, 0.746], ["O", 0.4981, 0.5097, 0.9624], ["O", 0.988, 0.0676, 0.7533], ["Si", 0.6406, 0.7291, 0.6981], ["O", 0.2592, 0.4434, 0.8011], ["La", 0.4262, 0.1336, 0.7396], ["La", 0.1347, 0.5372, 0.7865], ["O", 0.3528, 0.7963, 0.784], ["La", 0.9606, 0.1852, 0.9324], ["O", 0.1484, 0.8357, 0.9595], ["O", 0.1077, 0.362, 0.7482], ["Si", 0.1002, 0.9091, 0.7896], ["La", 0.1819, 0.0178, 0.9271], ["N", 0.4831, 0.0292, 0.958], ["La", 0.9852, 0.8911, 0.726], ["O", 0.2187, 0.999, 0.8723], ["La", 0.1018, 0.1244, 0.8531], ["O", 0.5917, 0.0647, 0.7419], ["O", 0.4515, 0.0278, 0.818], ["La", 0.4542, 0.4951, 0.8302], ["N", 0.5511, 0.8083, 0.6875], ["O", 0.1994, 0.9943, 0.7627], ["O", 0.5675, 0.7565, 0.839], ["La", 0.0161, 0.1701, 0.6651], ["O", 0.9647, 0.5121, 0.6332], ["O", 0.9571, 0.9453, 0.637], ["O", 0.2951, 0.6177, 0.7373], ["Si", 0.5087, 0.1857, 0.9473], ["La", 0.3798, 0.334, 0.6826], ["La", 0.9705, 0.6491, 0.9382], ["O", 0.8624, 0.591, 0.7332], ["O", 0.9673, 0.5673, 0.8908], ["La", 0.4337, 0.1704, 0.8568], ["N", 0.7881, 0.6536, 0.9594], ["O", 0.4642, 0.1813, 0.6926], ["O", 0.0356, 0.4925, 0.9618], ["Si", 0.6403, 0.6513, 0.9517], ["O", 0.9885, 0.2475, 0.8477], ["O", 0.3504, 0.5829, 0.8679], ["La", 0.262, 0.9727, 0.6666], ["O", 0.57, 0.5594, 0.696], ["Si", 0.5227, 0.8202, 0.6519], ["O", 0.2093, 0.419, 0.6944], ["La", 0.6874, 0.1703, 0.6692], ["O", 0.1827, 0.4841, 0.917], ["O", 0.3681, 0.1959, 0.959], ["O", 0.7024, 0.9742, 0.7832], ["Si", 0.3382, 0.8677, 0.8122], ["La", 0.6257, 0.5106, 0.7474], ["Si", 0.8161, 0.8032, 0.6475], ["O", 0.8015, 0.8056, 0.6824], ["O", 0.0635, 0.0115, 0.8076], ["La", 0.6673, 0.1682, 0.7947], ["O", 0.6786, 0.8187, 0.6358], ["La", 0.774, 0.789, 0.8848], ["O", 0.7827, 0.1087, 0.962], ["Si", 0.1843, 0.5075, 0.9508], ["O", 0.3257, 0.774, 0.8404], ["O", 0.9817, 0.8216, 0.9036], ["Si", 0.8302, 0.5177, 0.647], ["Si", 0.442, 0.7484, 0.859], ["O", 0.8578, 0.9574, 0.849], ["O", 0.8878, 0.3568, 0.7833], ["O", 0.6521, 0.3232, 0.9587], ["La", 0.8641, 0.1749, 0.7446], ["O", 0.6387, 0.5898, 0.7944], ["N", 0.8152, 0.6572, 0.6363], ["La", 0.8069, 0.5019, 0.8123], ["O", 0.5029, 0.199, 0.9123], ["O", 0.0293, 0.0395, 0.9583], ["La", 0.7603, 0.0987, 0.864], ["O", 0.5987, 0.6513, 0.918], ["O", 0.3155, 0.1724, 0.6399], ["La", 0.7881, 0.8447, 0.8052], ["O", 0.6413, 0.7911, 0.9644], ["N", 0.8454, 0.1697, 0.6392], ["O", 0.953, 0.7792, 0.7795], ["N", 0.5159, 0.9674, 0.6424], ["O", 0.1822, 0.8548, 0.8109], ["N", 0.3913, 0.6729, 0.6369], ["La", 0.5705, 0.9098, 0.9338], ["O", 0.5062, 0.4088, 0.8742], ["O", 0.1822, 0.3656, 0.9625], ["O", 0.3184, 0.6528, 0.961]]}, "structure_after_r2scan": {"lattice_angstrom": [[9.567, 5.524, 0.0], [-9.567, 5.524, 0.0], [0.0, 0.0, 46.954]], "sites_fractional": [["Ga", 0.9965, 0.4978, 0.5946], ["Ga", 0.1694, 0.8246, 0.5984], ["Ga", 0.9961, 0.9923, 0.5969], ["Ga", 0.1642, 0.3352, 0.5991], ["Ga", 0.3448, 0.6686, 0.5983], ["Ga", 0.3281, 0.1645, 0.6005], ["Ga", 0.4997, 0.5002, 0.5908], ["Ga", 0.6682, 0.8346, 0.5949], ["Ga", 0.5029, 0.9946, 0.6023], ["Ga", 0.6685, 0.3325, 0.598], ["Ga", 0.8345, 0.6644, 0.5957], ["Ga", 0.8357, 0.167, 0.601], ["N", 0.1716, 0.6608, 0.5836], ["N", 0.3361, 0.0001, 0.5863], ["N", 0.1624, 0.1646, 0.5855], ["N", 0.3322, 0.4966, 0.583], ["N", 0.5038, 0.8354, 0.5829], ["N", 0.4986, 0.3304, 0.5853], ["N", 0.6676, 0.6665, 0.5826], ["N", 0.8347, 0.9996, 0.5835], ["N", 0.6651, 0.1647, 0.5857], ["N", 0.8295, 0.4978, 0.5821], ["N", 0.0038, 0.8301, 0.5836], ["N", 0.9989, 0.3323, 0.5836], ["Ga", 0.1677, 0.6663, 0.5423], ["Ga", 0.3348, 0.0001, 0.544], ["Ga", 0.1662, 0.1667, 0.5432], ["Ga", 0.3309, 0.4996, 0.5416], ["Ga", 0.5, 0.8345, 0.5421], ["Ga", 0.4997, 0.3307, 0.5422], ["Ga", 0.668, 0.6681, 0.5409], ["Ga", 0.8341, 0.0015, 0.5423], ["Ga", 0.6662, 0.1651, 0.5437], ["Ga", 0.8326, 0.4993, 0.5413], ["Ga", 0.0016, 0.8336, 0.5422], ["Ga", 0.9993, 0.3322, 0.5425], ["N", 0.0, 0.5, 0.5286], ["N", 0.1667, 0.8333, 0.5286], ["N", 0.0, 0.0, 0.5286], ["N", 0.1667, 0.3333, 0.5286], ["N", 0.3333, 0.6667, 0.5286], ["N", 0.3333, 0.1667, 0.5286], ["N", 0.5, 0.5, 0.5286], ["N", 0.6667, 0.8333, 0.5286], ["N", 0.5, 0.0, 0.5286], ["N", 0.6667, 0.3333, 0.5286], ["N", 0.8333, 0.6667, 0.5286], ["N", 0.8333, 0.1667, 0.5286], ["Ga", 0.0, 0.5, 0.4869], ["Ga", 0.1667, 0.8333, 0.4869], ["Ga", 0.0, 0.0, 0.4869], ["Ga", 0.1667, 0.3333, 0.4869], ["Ga", 0.3333, 0.6667, 0.4869], ["Ga", 0.3333, 0.1667, 0.4869], ["Ga", 0.5, 0.5, 0.4869], ["Ga", 0.6667, 0.8333, 0.4869], ["Ga", 0.5, 0.0, 0.4869], ["Ga", 0.6667, 0.3333, 0.4869], ["Ga", 0.8333, 0.6667, 0.4869], ["Ga", 0.8333, 0.1667, 0.4869], ["N", 0.1667, 0.6667, 0.4733], ["N", 0.3333, 1.0, 0.4733], ["N", 0.1667, 0.1667, 0.4733], ["N", 0.3333, 0.5, 0.4733], ["N", 0.5, 0.8333, 0.4733], ["N", 0.5, 0.3333, 0.4733], ["N", 0.6667, 0.6667, 0.4733], ["N", 0.8333, 1.0, 0.4733], ["N", 0.6667, 0.1667, 0.4733], ["N", 0.8333, 0.5, 0.4733], ["N", 0.0, 0.8333, 0.4733], ["N", 1.0, 0.3333, 0.4733], ["Ga", 0.1667, 0.6667, 0.4316], ["Ga", 0.3333, 1.0, 0.4316], ["Ga", 0.1667, 0.1667, 0.4316], ["Ga", 0.3333, 0.5, 0.4316], ["Ga", 0.5, 0.8333, 0.4316], ["Ga", 0.5, 0.3333, 0.4316], ["Ga", 0.6667, 0.6667, 0.4316], ["Ga", 0.8333, 1.0, 0.4316], ["Ga", 0.6667, 0.1667, 0.4316], ["Ga", 0.8333, 0.5, 0.4316], ["Ga", 0.0, 0.8333, 0.4316], ["Ga", 1.0, 0.3333, 0.4316], ["N", 0.0, 0.5, 0.418], ["N", 0.1667, 0.8333, 0.418], ["N", 0.0, 0.0, 0.418], ["N", 0.1667, 0.3333, 0.418], ["N", 0.3333, 0.6667, 0.418], ["N", 0.3333, 0.1667, 0.418], ["N", 0.5, 0.5, 0.418], ["N", 0.6667, 0.8333, 0.418], ["N", 0.5, 0.0, 0.418], ["N", 0.6667, 0.3333, 0.418], ["N", 0.8333, 0.6667, 0.418], ["N", 0.8333, 0.1667, 0.418], ["Ga", 0.0, 0.5, 0.3763], ["Ga", 0.1667, 0.8333, 0.3763], ["Ga", 0.0, 0.0, 0.3763], ["Ga", 0.1667, 0.3333, 0.3763], ["Ga", 0.3333, 0.6667, 0.3763], ["Ga", 0.3333, 0.1667, 0.3763], ["Ga", 0.5, 0.5, 0.3763], ["Ga", 0.6667, 0.8333, 0.3763], ["Ga", 0.5, 0.0, 0.3763], ["Ga", 0.6667, 0.3333, 0.3763], ["Ga", 0.8333, 0.6667, 0.3763], ["Ga", 0.8333, 0.1667, 0.3763], ["N", 0.1667, 0.6667, 0.3627], ["N", 0.3333, 1.0, 0.3627], ["N", 0.1667, 0.1667, 0.3627], ["N", 0.3333, 0.5, 0.3627], ["N", 0.5, 0.8333, 0.3627], ["N", 0.5, 0.3333, 0.3627], ["N", 0.6667, 0.6667, 0.3627], ["N", 0.8333, 1.0, 0.3627], ["N", 0.6667, 0.1667, 0.3627], ["N", 0.8333, 0.5, 0.3627], ["N", 0.0, 0.8333, 0.3627], ["N", 1.0, 0.3333, 0.3627], ["H", 0.3333, 1.0, 0.3409], ["H", 0.1667, 0.1667, 0.3409], ["H", 0.3333, 0.5, 0.3409], ["H", 0.5, 0.8333, 0.3409], ["H", 0.6667, 0.6667, 0.3409], ["H", 0.6667, 0.1667, 0.3409], ["H", 0.8333, 0.5, 0.3409], ["H", 0.0, 0.8333, 0.3409], ["H", 1.0, 0.3333, 0.3409], ["Ga", 0.0039, 0.4989, 0.002], ["Ga", 0.165, 0.838, 0.9986], ["Ga", 0.0012, 0.0054, 0.9968], ["Ga", 0.1691, 0.3358, 0.0016], ["Ga", 0.3367, 0.6732, 0.0015], ["Ga", 0.3369, 0.172, 0.9987], ["Ga", 0.4967, 0.4994, 0.0019], ["Ga", 0.6682, 0.8307, 0.0012], ["Ga", 0.4971, 0.0091, 0.9983], ["Ga", 0.6687, 0.337, 0.9989], ["Ga", 0.8307, 0.6683, 0.0006], ["Ga", 0.8227, 0.1591, 0.9997], ["N", 0.1677, 0.6715, 0.0138], ["N", 0.3293, 0.0029, 0.0134], ["N", 0.1703, 0.1698, 0.0127], ["N", 0.3331, 0.5042, 0.0149], ["N", 0.5036, 0.8415, 0.0124], ["N", 0.5015, 0.3353, 0.0137], ["N", 0.6633, 0.665, 0.0155], ["N", 0.834, 0.9982, 0.0133], ["N", 0.6648, 0.1703, 0.0142], ["N", 0.8369, 0.5008, 0.0131], ["N", 0.9987, 0.838, 0.0129], ["N", 0.9963, 0.3275, 0.0134], ["Ga", 0.1669, 0.6683, 0.0553], ["Ga", 0.3327, 0.0004, 0.0547], ["Ga", 0.1673, 0.1661, 0.0547], ["Ga", 0.3336, 0.5006, 0.0559], ["Ga", 0.5011, 0.8355, 0.0548], ["Ga", 0.5002, 0.3329, 0.0551], ["Ga", 0.6664, 0.6666, 0.0561], ["Ga", 0.8344, 0.9998, 0.0548], ["Ga", 0.6663, 0.1672, 0.055], ["Ga", 0.833, 0.4996, 0.055], ["Ga", 0.0002, 0.8348, 0.0544], ["Ga", 0.9989, 0.3317, 0.0552], ["N", 0.0, 0.5, 0.0689], ["N", 0.1667, 0.8333, 0.0689], ["N", 0.0, 0.0, 0.0689], ["N", 0.1667, 0.3333, 0.0689], ["N", 0.3333, 0.6667, 0.0689], ["N", 0.3333, 0.1667, 0.0689], ["N", 0.5, 0.5, 0.0689], ["N", 0.6667, 0.8333, 0.0689], ["N", 0.5, 0.0, 0.0689], ["N", 0.6667, 0.3333, 0.0689], ["N", 0.8333, 0.6667, 0.0689], ["N", 0.8333, 0.1667, 0.0689], ["Ga", 0.0, 0.5, 0.1106], ["Ga", 0.1667, 0.8333, 0.1106], ["Ga", 0.0, 0.0, 0.1106], ["Ga", 0.1667, 0.3333, 0.1106], ["Ga", 0.3333, 0.6667, 0.1106], ["Ga", 0.3333, 0.1667, 0.1106], ["Ga", 0.5, 0.5, 0.1106], ["Ga", 0.6667, 0.8333, 0.1106], ["Ga", 0.5, 0.0, 0.1106], ["Ga", 0.6667, 0.3333, 0.1106], ["Ga", 0.8333, 0.6667, 0.1106], ["Ga", 0.8333, 0.1667, 0.1106], ["N", 0.1667, 0.6667, 0.1243], ["N", 0.3333, 1.0, 0.1243], ["N", 0.1667, 0.1667, 0.1243], ["N", 0.3333, 0.5, 0.1243], ["N", 0.5, 0.8333, 0.1243], ["N", 0.5, 0.3333, 0.1243], ["N", 0.6667, 0.6667, 0.1243], ["N", 0.8333, 1.0, 0.1243], ["N", 0.6667, 0.1667, 0.1243], ["N", 0.8333, 0.5, 0.1243], ["N", 0.0, 0.8333, 0.1243], ["N", 1.0, 0.3333, 0.1243], ["Ga", 0.1667, 0.6667, 0.1659], ["Ga", 0.3333, 1.0, 0.1659], ["Ga", 0.1667, 0.1667, 0.1659], ["Ga", 0.3333, 0.5, 0.1659], ["Ga", 0.5, 0.8333, 0.1659], ["Ga", 0.5, 0.3333, 0.1659], ["Ga", 0.6667, 0.6667, 0.1659], ["Ga", 0.8333, 1.0, 0.1659], ["Ga", 0.6667, 0.1667, 0.1659], ["Ga", 0.8333, 0.5, 0.1659], ["Ga", 0.0, 0.8333, 0.1659], ["Ga", 1.0, 0.3333, 0.1659], ["N", 0.0, 0.5, 0.1796], ["N", 0.1667, 0.8333, 0.1796], ["N", 0.0, 0.0, 0.1796], ["N", 0.1667, 0.3333, 0.1796], ["N", 0.3333, 0.6667, 0.1796], ["N", 0.3333, 0.1667, 0.1796], ["N", 0.5, 0.5, 0.1796], ["N", 0.6667, 0.8333, 0.1796], ["N", 0.5, 0.0, 0.1796], ["N", 0.6667, 0.3333, 0.1796], ["N", 0.8333, 0.6667, 0.1796], ["N", 0.8333, 0.1667, 0.1796], ["Ga", 0.0, 0.5, 0.2213], ["Ga", 0.1667, 0.8333, 0.2213], ["Ga", 0.0, 0.0, 0.2213], ["Ga", 0.1667, 0.3333, 0.2213], ["Ga", 0.3333, 0.6667, 0.2213], ["Ga", 0.3333, 0.1667, 0.2213], ["Ga", 0.5, 0.5, 0.2213], ["Ga", 0.6667, 0.8333, 0.2213], ["Ga", 0.5, 0.0, 0.2213], ["Ga", 0.6667, 0.3333, 0.2213], ["Ga", 0.8333, 0.6667, 0.2213], ["Ga", 0.8333, 0.1667, 0.2213], ["N", 0.1667, 0.6667, 0.2349], ["N", 0.3333, 1.0, 0.2349], ["N", 0.1667, 0.1667, 0.2349], ["N", 0.3333, 0.5, 0.2349], ["N", 0.5, 0.8333, 0.2349], ["N", 0.5, 0.3333, 0.2349], ["N", 0.6667, 0.6667, 0.2349], ["N", 0.8333, 1.0, 0.2349], ["N", 0.6667, 0.1667, 0.2349], ["N", 0.8333, 0.5, 0.2349], ["N", 0.0, 0.8333, 0.2349], ["N", 1.0, 0.3333, 0.2349], ["H", 0.3333, 1.0, 0.2566], ["H", 0.1667, 0.1667, 0.2566], ["H", 0.3333, 0.5, 0.2566], ["H", 0.5, 0.8333, 0.2566], ["H", 0.6667, 0.6667, 0.2566], ["H", 0.6667, 0.1667, 0.2566], ["H", 0.8333, 0.5, 0.2566], ["H", 0.0, 0.8333, 0.2566], ["H", 1.0, 0.3333, 0.2566], ["O", 0.5161, 0.8189, 0.8882], ["La", 0.7341, 0.4297, 0.8842], ["O", 0.694, 0.3685, 0.6379], ["O", 0.0413, 0.5779, 0.8276], ["Si", 0.9671, 0.5941, 0.7078], ["O", 0.1675, 0.2191, 0.9021], ["O", 0.7932, 0.0255, 0.903], ["O", 0.1771, 0.7947, 0.6362], ["O", 0.8549, 0.5058, 0.6817], ["O", 0.8755, 0.3117, 0.8927], ["O", 0.7958, 0.6342, 0.85], ["La", 0.217, 0.2298, 0.7753], ["O", 0.3885, 0.3235, 0.7342], ["N", 0.6932, 0.304, 0.8416], ["Si", 0.1714, 0.4707, 0.7243], ["La", 0.0984, 0.4812, 0.8697], ["O", 0.3415, 0.2354, 0.8238], ["O", 0.0395, 0.497, 0.7145], ["O", 0.6867, 0.7634, 0.7322], ["La", 0.38, 0.4222, 0.914], ["O", 0.8615, 0.158, 0.6995], ["O", 0.0895, 0.7475, 0.6978], ["O", 0.1552, 0.0557, 0.6972], ["La", 0.0422, 0.7776, 0.8589], ["O", 0.5911, 0.3033, 0.7679], ["O", 0.1702, 0.3653, 0.6376], ["La", 0.1796, 0.5694, 0.659], ["La", 0.5129, 0.8247, 0.7485], ["O", 0.5017, 0.5126, 0.9622], ["O", 0.9911, 0.0532, 0.755], ["Si", 0.6435, 0.7328, 0.6981], ["O", 0.2765, 0.4315, 0.8011], ["La", 0.4252, 0.13, 0.7368], ["La", 0.1448, 0.5225, 0.7892], ["O", 0.3615, 0.7785, 0.7894], ["La", 0.9669, 0.2091, 0.9311], ["O", 0.1453, 0.8397, 0.9594], ["O", 0.1106, 0.352, 0.7491], ["Si", 0.1244, 0.9066, 0.7928], ["La", 0.1696, 0.0212, 0.927], ["N", 0.4844, 0.0306, 0.959], ["La", 0.9963, 0.8865, 0.7271], ["O", 0.213, 0.0044, 0.8742], ["La", 0.1223, 0.1463, 0.8522], ["O", 0.5812, 0.0527, 0.7422], ["O", 0.4921, 0.9992, 0.8273], ["La", 0.481, 0.4822, 0.8302], ["N", 0.5518, 0.8091, 0.6875], ["O", 0.2072, 0.9764, 0.7631], ["O", 0.5749, 0.7423, 0.8396], ["La", 0.0159, 0.165, 0.666], ["O", 0.9676, 0.5136, 0.6335], ["O", 0.9566, 0.9444, 0.6368], ["O", 0.2888, 0.6126, 0.739], ["Si", 0.5098, 0.1854, 0.9469], ["La", 0.3837, 0.3383, 0.6825], ["La", 0.9728, 0.6542, 0.9365], ["O", 0.8754, 0.6077, 0.7329], ["O", 0.9926, 0.5994, 0.8885], ["La", 0.4382, 0.152, 0.8591], ["N", 0.7967, 0.6473, 0.9617], ["O", 0.473, 0.1834, 0.6903], ["O", 0.0402, 0.5001, 0.9617], ["Si", 0.652, 0.6426, 0.951], ["O", 0.0126, 0.2742, 0.8448], ["O", 0.3611, 0.5516, 0.8681], ["La", 0.2679, 0.9729, 0.6659], ["O", 0.5745, 0.5632, 0.6946], ["Si", 0.5222, 0.8185, 0.6521], ["O", 0.2103, 0.4181, 0.6953], ["La", 0.6886, 0.164, 0.6706], ["O", 0.1909, 0.4981, 0.9172], ["O", 0.3676, 0.1952, 0.9579], ["O", 0.7101, 0.9764, 0.7829], ["Si", 0.3575, 0.8525, 0.8184], ["La", 0.6274, 0.5107, 0.7456], ["Si", 0.8166, 0.8023, 0.6478], ["O", 0.8054, 0.8096, 0.6826], ["O", 0.0816, 0.0118, 0.808], ["La", 0.6546, 0.1671, 0.7942], ["O", 0.6787, 0.8163, 0.6357], ["La", 0.7591, 0.8103, 0.8853], ["O", 0.7886, 0.1192, 0.9617], ["Si", 0.1911, 0.5179, 0.9511], ["O", 0.3264, 0.7463, 0.8457], ["O", 0.9652, 0.8275, 0.9035], ["Si", 0.8323, 0.517, 0.6475], ["Si", 0.4488, 0.7198, 0.8611], ["O", 0.8797, 0.9657, 0.8477], ["O", 0.8841, 0.3438, 0.7836], ["O", 0.6495, 0.3219, 0.9595], ["La", 0.8668, 0.1626, 0.7467], ["O", 0.6554, 0.5983, 0.7912], ["N", 0.8155, 0.6558, 0.6366], ["La", 0.8244, 0.511, 0.8084], ["O", 0.5116, 0.1912, 0.9118], ["O", 0.0255, 0.0505, 0.9585], ["La", 0.7885, 0.1397, 0.8606], ["O", 0.6293, 0.6192, 0.9164], ["O", 0.3123, 0.171, 0.6395], ["La", 0.7987, 0.8504, 0.8046], ["O", 0.6525, 0.7885, 0.9612], ["N", 0.8487, 0.17, 0.6399], ["O", 0.9773, 0.7635, 0.7884], ["N", 0.5165, 0.966, 0.6423], ["O", 0.2257, 0.8839, 0.816], ["N", 0.3905, 0.6707, 0.6371], ["La", 0.5871, 0.9304, 0.9352], ["O", 0.4918, 0.383, 0.8744], ["O", 0.1872, 0.3744, 0.9623], ["O", 0.3239, 0.6615, 0.9617]]}, "definitions": "The barrier for holes is the channel's valence edge less the insulator's, and that for electrons is the insulator's conduction edge less the channel's. By our own rule, the glass's valence edge passes over one filled level for every 20 anions, which in oxides usually puts it 0.2 to 0.7 eV under the highest, and with nitrogen can put it further. Its conduction edge passes over up to as many empty levels that are spread over fewer than ten atoms.", "run_times": ["r²SCAN and HSE06 on the channel's crystal (4 atoms): 11 s on 16 vCPUs (Intel Xeon).", "melt, quench and vibrations of the glass with PET-MAD, 6 runs (103 atoms): 1,411 to 2,425 s each on 4 vCPUs (AMD EPYC).", "r²SCAN relaxation of the glass in the DFT code, 6 runs (103 atoms): 121 to 479 s each on 16 vCPUs (AMD EPYC).", "levels of the glass in the DFT code, once with HSE06 and twice with dielectric-dependent PBE0, 6 runs (103 atoms): 259 to 692 s each on 16 vCPUs (AMD EPYC, Intel Xeon).", "melt and quench of the insulator on the channel with PET-MAD, 10 runs (279 atoms): 893 to 1,565 s each on 16 vCPUs (AMD EPYC, Intel Xeon).", "r²SCAN relaxation of the stack in the DFT code, 10 runs (369 atoms): 496 to 1,208 s each on 16 vCPUs (AMD EPYC, Intel Xeon)."]}